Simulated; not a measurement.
{"guest": "Mg", "face": "CoSi₂(110)", "about": "Mg in place of Si, from the face inwards. That bears on whether it gathers at the face of a growing film of CoSi2, or is buried in it. The face was cut from the crystal with a = 5.35 Å, with Co and Si outermost.", "method": "Plane-wave PAW DFT in VASP 6.6.1, with its usual datasets at 450 eV. rev-vdW-DF2 made the structures, from the proposals of the learned potential PET-MAD. RPBE, BEEF-vdW and r²SCAN+rVV10 are single points on those, with all lengths scaled to each one's own lattice. The face is an ideal one, in a small cell with no other defect, and energies are electronic unless they say otherwise. The slab is Co24Si48, 9.5 Å thick with its lowest 24 atoms held, in a cell of 0.81 nm² by 23 Å. Its k-mesh is 2×2 shifted for structures and 4×4 shifted for energies, which are extrapolated from a Gaussian smearing of 0.2 eV, and have a dipole correction. The slab's runs have no spin, and each state was tested for a magnet from one start in rev-vdW-DF2. Against rev-vdW-DF2's, lengths are +0.7% in RPBE, +0.2% in BEEF-vdW, -0.7% in r²SCAN+rVV10. The guest is counted from solid Mg, and the atom that it replaces from solid Si, which needn't be in equilibrium with this compound.", "search": "One Si atom was replaced in each of 3 of its planes. At each site, PET-MAD relaxed 32 starts up to 1.5 Å off the site, and DFT the lowest one or two that stayed within 2.4 Å of it and left the other atoms on theirs. Any structure in which whole planes of the film had slid was set aside, even if lower, since these values are for the unfaulted film. The guest may be lower between the atoms, on top of the face, or where a neighbour has filled the site, none of which is sought here, and nor is any barrier.", "known_errors": ["Our check against measurements, mostly quoted ones, had only lone atoms in pure metals, with no halogen and only two on a lattice site. It added the interstitials' zero-point energies. For the deepest H's energy against the enthalpy of solution in the bulk, in 14 cases (H), rev-vdW-DF2 was off by a mean 0.11 eV (24% of their mean size), and by 21% in the changes between them, which met our mark. The first figure is 42% in RPBE, 52% in BEEF-vdW and 23% in r²SCAN+rVV10. For the face's state against the deepest, beside the enthalpy of segregation, in 15 cases (C, S, Si and H), rev-vdW-DF2 was off by a mean 0.29 eV (23% of their mean size), and by 56% in the changes between them, which missed our mark. The first figure is 25% in RPBE, 25% in BEEF-vdW and 30% in r²SCAN+rVV10. Those on a lattice site were off by 0.70 eV (50%) and 0.75 eV (79%), against measurements that we had marked beforehand as weak.", "In random samples, the differences between a case's states and tops moved by a mean 0.01 eV (1% of their mean size) and at most 0.10 eV, in 174 cases, with two more k-points each way in rev-vdW-DF2. Lone atoms' formation energies then moved by a mean 0.01 eV (1% of their mean size) and at most 0.14 eV, in 171 cases. The Bader charges' grid wasn't tested.", "Our DFT code, a second code with its own datasets, differed on the energies between states and tops by a mean 0.02 eV (1% of their mean size) and at most 0.14 eV, in 122 cases, and in r²SCAN+rVV10 by a mean 0.02 eV (1% of their mean size) and at most 0.15 eV, in 122 cases. It didn't repeat the formation energies.", "On lattice sites, a larger slab moved those differences in rev-vdW-DF2 by a mean 0.11 eV (13% of their mean size) and at most 0.53 eV, in 18 cases, and the formation energies by a mean 0.09 eV (5% of their mean size) and at most 0.59 eV, in 20 cases.", "Between the atoms, a larger slab moved those differences in rev-vdW-DF2 by a mean 0.08 eV (4% of their mean size) and at most 0.37 eV, in 9 cases, and the formation energies by a mean 0.05 eV (4% of their mean size) and at most 0.20 eV, in 9 cases.", "With three times the starts, on the same potential, 1 of 119 states and 1 of 15 tops were new or over 0.05 eV lower."], "sites": [{"site_under_the_outermost_atoms_Å": 0.0, "the_guest_lies": "in the site", "formation_energy_eV": {"rev-vdW-DF2": 0.08, "RPBE": 0.2, "BEEF-vdW": 0.1, "r²SCAN+rVV10": 0.24, "range": "0.16 eV, 103% of their mean size", "signs": "agree"}, "energy_over_that_at_3.8_Å_eV": {"rev-vdW-DF2": -1.05, "RPBE": -0.97, "BEEF-vdW": -1.05, "r²SCAN+rVV10": -1.21, "range": "0.24 eV, 22% of their mean size", "signs": "agree"}, "in_rev-vdW-DF2": {"move_off_the_site_Å": 0.49, "height_over_the_clean_face's_outermost_atoms_Å": 0.43, "nearest_neighbours_Å": {"Co": [2.59, 2.59, 2.6], "Si": [2.75, 2.78, 2.95, 2.95]}, "bader_charge_e": 1.38, "largest_move_of_a_film_atom_Å": 0.21, "it_and_its_neighbours_Å": "Mg 0.00 0.00 0.43; Co 2.55 0.14 -0.01; Co -0.72 2.45 -0.01; Co -0.69 -0.98 -1.88; Si -1.55 -2.19 -0.15; Si 1.58 2.23 -0.06; Si 1.64 -0.95 -1.84; Si -1.44 1.23 -1.84"}}, {"site_under_the_outermost_atoms_Å": 1.9, "the_guest_lies": "in the site", "formation_energy_eV": {"rev-vdW-DF2": 1.25, "RPBE": 1.31, "BEEF-vdW": 1.28, "r²SCAN+rVV10": 1.56, "range": "0.31 eV, 23% of their mean size", "signs": "agree"}, "energy_over_that_at_3.8_Å_eV": {"rev-vdW-DF2": 0.12, "RPBE": 0.14, "BEEF-vdW": 0.13, "r²SCAN+rVV10": 0.1, "range": "0.04 eV, 33% of their mean size", "signs": "agree"}, "in_rev-vdW-DF2": {"move_off_the_site_Å": 0.01, "height_over_the_clean_face's_outermost_atoms_Å": -1.86, "nearest_neighbours_Å": {"Co": [2.45, 2.45, 2.47, 2.47], "Si": [2.63, 2.63, 2.66, 2.7, 2.7, 2.7]}, "bader_charge_e": 1.49, "largest_move_of_a_film_atom_Å": 0.18, "it_and_its_neighbours_Å": "Mg 0.00 0.00 -1.86; Co -0.82 2.31 -1.90; Co 2.45 0.00 -1.90; Co -0.81 -1.15 -3.89; Co -0.81 -1.15 0.16; Si 1.54 -1.11 -0.04; Si -1.56 1.08 -0.04; Si -1.54 -2.17 -1.84; Si 1.56 2.20 -1.86; Si 1.55 -1.09 -3.79; Si -1.54 1.10 -3.79"}}, {"site_under_the_outermost_atoms_Å": 3.8, "the_guest_lies": "in the site", "formation_energy_eV": {"rev-vdW-DF2": 1.13, "RPBE": 1.17, "BEEF-vdW": 1.16, "r²SCAN+rVV10": 1.45, "range": "0.32 eV, 26% of their mean size", "signs": "agree"}, "in_rev-vdW-DF2": {"move_off_the_site_Å": 0.07, "height_over_the_clean_face's_outermost_atoms_Å": -3.72, "nearest_neighbours_Å": {"Co": [2.44, 2.44, 2.44, 2.45], "Si": [2.69, 2.69, 2.7, 2.7, 2.72, 2.72]}, "bader_charge_e": 1.49, "largest_move_of_a_film_atom_Å": 0.22, "it_and_its_neighbours_Å": "Mg 0.00 0.00 -3.72; Co -0.80 2.30 -3.76; Co 2.44 0.01 -3.76; Co -0.80 -1.13 -5.73; Co -0.82 -1.16 -1.73; Si 1.55 2.19 -3.79; Si -1.55 -2.20 -3.75; Si -1.55 1.13 -1.82; Si 1.58 -1.09 -1.82; Si 1.55 -1.09 -5.68; Si -1.54 1.10 -5.68"}}], "run_times": ["rev-vdW-DF2 single points on a crystal at several volumes in VASP, 3 runs (2 to 3 atoms): 390 to 495 s each on 16 vCPUs (AMD EPYC).", "RPBE single points on a crystal at several volumes in VASP, 3 runs (2 to 3 atoms): 23 to 37 s each on 16 vCPUs (AMD EPYC).", "BEEF-vdW single points on a crystal at several volumes in VASP, 3 runs (2 to 3 atoms): 395 to 449 s each on 16 vCPUs (AMD EPYC).", "r²SCAN+rVV10 single points on a crystal at several volumes in VASP, 3 runs (2 to 3 atoms): 148 to 367 s each on 16 vCPUs (AMD EPYC).", "a search with the learned potential PET-MAD, 4 runs (72 atoms): 59 to 97 s each on 16 vCPUs (AMD EPYC, Intel Xeon).", "rev-vdW-DF2 relaxation of a slab in VASP, with the learned potential PET-MAD choosing the steps, 6 runs (72 atoms): 358 to 670 s each on 16 vCPUs (AMD EPYC, Intel Xeon).", "rev-vdW-DF2 single point on a slab in VASP, with Bader's charges by critic2, 4 runs (72 atoms): 457 to 645 s each on 16 vCPUs (AMD EPYC, Intel Xeon).", "RPBE, BEEF-vdW and r²SCAN+rVV10 single points on a slab in VASP, 4 runs (72 atoms): 2,133 to 3,909 s each on 16 vCPUs (AMD EPYC).", "rev-vdW-DF2 test for spin in VASP, 4 runs (72 atoms): 663 to 2,088 s each on 16 vCPUs (AMD EPYC, Intel Xeon)."]}